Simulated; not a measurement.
{"formula": "La4IrPd2", "space_group": "C2/m", "property": "relaxed structure and formation energy", "method": {"name": "r²SCAN", "program": "our DFT code", "known_error": "On alloys and other crystals with few anions or none in our tests, it missed measured formation enthalpies by 0.05 eV per atom and volumes by 1.5% on average. Its competing phases and elements may have used any of our builds. Put on one zero, their energies agreed within 0.13 meV per atom in nine of ten, but about one magnetic run in fifty ended in another state."}, "notes": ["The values with spin–orbit coupling rest on a further run, with no atom moved. All the others leave it out. In our tests on six compounds, our DFT code and VASP differed by 0.01 eV per atom on average in the coupling's effect on the formation energy.", "The hull is built from a list of measured and predicted phases of these elements, in the same method. Most of those were relaxed by a learned potential and then loosely by DFT, which in a few left the potential's cell as it was.", "In our tests the cohesive energies of 22 transition metals missed by 0.4 eV per atom on average, and a compound carries its elements' errors in proportion.", "The states at the Fermi level are averaged over about 0.1 eV.", "A label such as La1 counts that element's sites, in the structure's order.", "The formation energy is relative to double hcp La, fcc Ir and fcc Pd (ferromagnetic in r²SCAN, unlike the real metal; the moments lower that metal by about 10 meV per Pd atom).", "Our list of phases has no other structure of this formula, so none was compared."], "values": {"formation_energy_eV_per_atom": -0.719, "energy_above_hull_meV_per_atom": 57, "cohesive_energy_eV_per_atom": 5.15, "band_gap_eV": 0.0, "states_at_fermi_level_per_eV_per_atom": 0.75, "unenhanced_sommerfeld_coefficient_mJ_per_K2_per_mol_of_atoms": 1.78, "density_g_per_cm3": 7.93, "volume_Å3_per_atom": 28.73, "magnetic_order": "none", "formation_energy_with_spin_orbit_eV_per_atom": -0.706, "band_gap_with_spin_orbit_eV": 0.0, "states_at_fermi_level_with_spin_orbit_per_eV_per_atom": 0.76, "dimensions_of_bonding": 3, "is_polar": false, "nearest_neighbours_Å": {"La–Ir": 2.86, "La–Pd": 3.03}, "neighbours": {"La1": "1 Ir at 2.86 Å, 4 Pd (2 at 3.03, 1 at 3.16 and 1 at 3.53 Å) and 7 La (2 at 3.90, 3 at 3.96 and 2 at 4.03 Å)", "La2": "2 Ir at 2.92 Å, 3 Pd (2 at 3.05 and 1 at 3.11 Å) and 6 La at 3.73 to 4.03 Å", "Ir": "6 La (2 at 2.86 and 4 at 2.92 Å) and 2 Pd at 3.49 Å", "Pd": "7 La at 3.03 to 3.53 Å, 2 Pd at 3.11 Å and 1 Ir at 3.49 Å"}, "lowest_mixture_of_other_formulas": [{"formula": "LaPd", "space_group": "Cmcm", "share_of_atoms": 0.571, "formation_energy_eV_per_atom": -0.844, "structure_is_from": "the Materials Project"}, {"formula": "La2Ir", "space_group": "Pnma", "share_of_atoms": 0.429, "formation_energy_eV_per_atom": -0.685, "structure_is_from": "Alexandria"}], "energy_above_that_mixture_meV_per_atom": 57}, "structure": {"cell": {"a": 14.804, "b": 4.494, "c": 6.284, "beta": 105.85}, "sites": [["La", "4i", 0.1524, 0, 0.8008], ["La", "4i", 0.4098, 0, 0.7263], ["Ir", "2a", 0, 0, 0], ["Pd", "4i", 0.2334, 0, 0.3219]], "relaxed_in": "r²SCAN", "before_relaxation": {"source": "a calculated one from the Alexandria database", "space_group": "C2/m", "cell": {"a": 14.9, "b": 4.464, "c": 6.295, "beta": 104.87}, "sites": [["La", "4i", 0.1542, 0, 0.8048], ["La", "4i", 0.4121, 0, 0.7241], ["Ir", "2a", 0, 0, 0], ["Pd", "4i", 0.2329, 0, 0.326]]}}, "notes_on_the_results": {"notes": ["DFT reaches this structure both by itself and after a learned potential has taken the relaxation's first steps. No distortion of lower symmetry was looked for, except any that an order of spins or orbitals brings, so the crystal may be unstable against one.", "No lower state came from starting with parallel or opposed spins."]}, "run_times": {"relaxation_and_ground_state": ["The learned potential PET-MAD, first guess at the structure, which DFT may not use (7 atoms): 12 s on 4 vCPUs (AMD EPYC).", "Our DFT code, r²SCAN single point, 10 runs (7 atoms): from 15 s (200 k-points, light settings) to 52 s (200 k-points, spin-polarised, light settings) on 4 vCPUs (AMD EPYC), summing to 4.8 min.", "Our DFT code, r²SCAN single point, 3 runs: from 11 s (7 atoms, 450 k-points) to 26 s (14 atoms, 100 k-points, spin-polarised, light settings) on 16 vCPUs (AMD EPYC), summing to 60 s.", "Our DFT code, r²SCAN relaxation (7 atoms, 200 k-points, 7 steps): 16 s on 16 vCPUs (AMD EPYC).", "Our DFT code, r²SCAN relaxation (7 atoms, 80 k-points, 4 steps): 10 s on 4 vCPUs (AMD EPYC).", "Our DFT code, r²SCAN single point with band energies (7 atoms, 243 k-points, bands at 338 k-points): 16 s on 16 vCPUs (AMD EPYC).", "Our DFT code, r²SCAN single point with density of states (7 atoms, 135 k-points, 1,080-point k-mesh for the density of states): 13 s on 16 vCPUs (AMD EPYC).", "Our DFT code, r²SCAN+SOC single point with density of states (7 atoms, 135 k-points, 1,080-point k-mesh for the density of states): 37 s on 16 vCPUs (AMD EPYC).", "Together these used 59 vCPU-minutes."]}}